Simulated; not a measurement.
{"formula": "CsTlV2Br8", "space_group": "R-3", "property": "magnetic ground state among collinear orders", "method": {"name": "r²SCAN+U+rVV10 (U = 1 eV on V)", "program": "dft", "known_error": "On oxides and halides with a U in our tests, it told rightly whether a magnet has a net moment or is an antiferromagnet in 158 of 184, missed measured ordered moments by 0.3 μB on average, and gave an order to 10 of 11 that really have none. Its competing phases and elements may have used any of our builds. Put on one zero, their energies agreed within 0.13 meV per atom in nine of ten, but about one magnetic run in fifty ended in another state."}, "notes": ["The moments are spins alone, and a site's is that within a sphere whose radius is about 0.4 of its atom's shortest bond.", "The values with spin–orbit coupling rest on a further run, with no atom moved and the spins started along c. All the others leave it out.", "In our tests on five chlorides and bromides, the gap in r²SCAN with a U was up to 1.5 eV too narrow."], "caution": "Some of these results are doubtful; see the notes after them.", "structure": {"cell": {"a": 7.097, "c": 29.331}, "sites": [["Cs", "3a", 0, 0, 0], ["Tl", "3b", 0, 0, 0.5], ["V", "6c", 0, 0, 0.256], ["Br", "6c", 0, 0, 0.337], ["Br", "18f", -0.0079, 0.3815, 0.4376]], "relaxed_in": "r²SCAN+U+rVV10 (U = 1 eV on V)", "starting_structure": "a calculated one from the Alexandria database"}, "values": {"magnetic_order": "ferromagnetic", "kind_of_order_is_decided_in_this_method": false, "net_moment_μB_per_formula_unit": 4.0, "magnetisation_T": 0.11, "site_moments_μB": {"V": 1.76}, "with_spin_orbit": {"sizes_of_spin_moments_μB": {"V": 1.76}, "net_spin_moment_μB_per_formula_unit": 4.0}, "without_it_on_the_same_k_points": {"sizes_of_spin_moments_μB": {"V": 1.76}, "net_spin_moment_μB_per_formula_unit": 4.0}, "list_of_orders": [{"order": "parallel spins", "energy_meV_per_magnetic_atom": 0}, {"order": "spins opposed in all of the V–V pairs at 6.11 Å and none at 6.65 Å", "energy_meV_per_magnetic_atom": 0.1}, {"order": "spins opposed in none of the V–V pairs at 6.11 Å and all at 6.65 Å", "energy_meV_per_magnetic_atom": 0.1}, {"order": "spins opposed in all of the V–V pairs at 6.11 Å and all at 6.65 Å", "energy_meV_per_magnetic_atom": 0.2}]}, "ground_state": {"method": "r²SCAN+U+rVV10", "program": "dft", "energy_above_hull_meV_per_atom": 86}, "notes_on_the_results": {"notes": ["By their coarse meshes of k-points, the list's energies can be several meV off.", "The lowest orders that were compared lie within 1 meV per magnetic atom of each other, so in this method the crystal would order only below about 10 K, if at all, unless other pairs of spins couple more strongly.", "The magnetic order is undecided, since the lowest states are too close to rank with confidence. One of them has opposed spins and no net moment, and the values are for another.", "This is the lowest state found from nine collinear starts. The list's distances and energies, per V, are from rougher runs with fewer k-points, on the structure relaxed from parallel spins. The gap depends on the order: in r²SCAN+U+rVV10 and on the same k-points, another state, with opposed spins and no net moment, has a gap that is 0.17 eV wider. The list leaves out further states, from +0.9 up.", "The electrons with a U may settle in several states, and this is the lowest that a search found in this cell."]}}